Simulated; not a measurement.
{"formula": "C12H12BN8O4PbRe", "space_group": "P-1", "property": "band gap", "method": {"name": "HSE06, without phonons or spin–orbit coupling, but for the values that name the coupling", "program": "dft"}, "notes": ["The change that spin–orbit coupling makes to the gap is from HSE06 made self-consistent with it.", "Coordinates of k are in the reciprocal axes of the conventional cell."], "values": {"band_gap_eV": 4.28, "gap_type": "direct", "valence_top_at": "zone-boundary point k = (0.5, 0, 0)", "conduction_bottom_at": "zone-boundary point k = (0.5, 0, 0)", "least_direct_gap_eV": 4.28, "band_gap_with_spin_orbit_eV": 4.23, "least_direct_gap_with_spin_orbit_eV": 4.23}, "structure": {"cell": {"a": 8.488, "b": 10.141, "c": 10.98, "alpha": 74.12, "beta": 78.43, "gamma": 70.21}, "sites": [["Pb", "2i", 0.092, 0.3564, 0.1509], ["Re", "2i", 0.4605, 0.4413, 0.8539], ["B", "2i", 0.2769, 0.0815, 0.6928], ["C", "2i", 0.0047, 0.7759, 0.1969], ["C", "2i", 0.0562, 0.7285, 0.0862], ["C", "2i", 0.1133, 0.8951, 0.7698], ["C", "2i", 0.1617, 0.1978, 0.4736], ["C", "2i", 0.2066, 0.7675, 0.6274], ["C", "2i", 0.2103, 0.1593, 0.9105], ["C", "2i", 0.2111, 0.4013, 0.4239], ["C", "2i", 0.2778, 0.3273, 0.5351], ["C", "2i", 0.2877, 0.8699, 0.5963], ["C", "2i", 0.2984, 0.9909, 0.2203], ["C", "2i", 0.4371, 0.8964, 0.2734], ["C", "2i", 0.4577, 0.1145, 0.2278], ["O", "2i", 0.2463, 0.4986, 0.9088], ["O", "2i", 0.4317, 0.4457, 0.1335], ["O", "2i", 0.4805, 0.4385, 0.6949], ["O", "2i", 0.4484, 0.7314, 0.0657], ["N", "2i", 0.0802, 0.2308, 0.9803], ["N", "2i", 0.0964, 0.7852, 0.7364], ["N", "2i", 0.1377, 0.3196, 0.3863], ["N", "2i", 0.1656, 0.152, 0.8015], ["N", "2i", 0.2254, 0.9523, 0.6866], ["N", "2i", 0.2476, 0.1955, 0.5664], ["N", "2i", 0.312, 0.1275, 0.1926], ["N", "2i", 0.4612, 0.0244, 0.7215], ["H", "2i", 0.0494, 0.9334, 0.8542], ["H", "2i", 0.0726, 0.7651, 0.2741], ["H", "2i", 0.1201, 0.1091, 0.4717], ["H", "2i", 0.1802, 0.6696, 0.0495], ["H", "2i", 0.1942, 0.9682, 0.1978], ["H", "2i", 0.2132, 0.5065, 0.3687], ["H", "2i", 0.2212, 0.6828, 0.5806], ["H", "2i", 0.3374, 0.1135, 0.9356], ["H", "2i", 0.3405, 0.3591, 0.5933], ["H", "2i", 0.383, 0.8909, 0.5192], ["H", "2i", 0.4713, 0.7812, 0.3047], ["H", "2i", 0.5055, 0.2035, 0.2169]], "relaxed_in": "r²SCAN+rVV10", "starting_structure": "a measured one from the Crystallography Open Database"}, "ground_state": {"method": "r²SCAN+rVV10", "program": "dft", "energy_above_hull_meV_per_atom": 177, "band_gap_eV": 3.53, "band_gap_with_spin_orbit_eV": 3.49, "magnetic_order": "none"}, "notes_on_the_results": {"on_the_method": {"known_error": "In our tests on 35 oxides of early transition metals to which it gave over 4 eV, HSE06's gap was always wider than the measured one, mostly an edge of absorption, by 1.0 eV on average."}}, "run_times": {"this_property": ["HSE06 single point with band energies, 2 runs (78 atoms, 8 k-points): 29 s (bands at 1 k-point) and 34 s (bands at 4 k-points) on 32 vCPUs (AMD EPYC).", "HSE06+SOC single point with band energies (78 atoms, 8 k-points, bands at 1 k-point): 2.6 min on 32 vCPUs (AMD EPYC).", "Together these used 2.0 vCPU-hours."]}}